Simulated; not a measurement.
{"formula": "HfPt6Sn", "space_group": "P4/mmm", "property": "plasma frequency and Fermi velocity", "method": {"name": "r²SCAN", "program": "The DFT code and BoltzTraP2 26.3.1", "known_error": "In our tests on 28 metals, its plasma frequencies missed the measured ones by 13% in the median and were mostly too high, most of all in the magnets Fe and FeSn, at 1.7 and 2.6 times the measured."}, "notes": ["BoltzTraP2 interpolated the bands from 369 irreducible k-points. The sums over the Fermi surface are at 300 K, without spin–orbit coupling. The plasma frequency is Drude's, unscreened. All electrons are taken to have one mean free path λ, which isn't calculated. Correlations that make electrons heavier are left out."], "structure": {"cell": {"a": 4.011, "c": 8.061}, "sites": [["Hf", "1a", 0, 0, 0], ["Pt", "1c", 0.5, 0.5, 0], ["Pt", "1d", 0.5, 0.5, 0.5], ["Pt", "4i", 0, 0.5, 0.2445], ["Sn", "1b", 0, 0, 0.5]], "relaxed_in": "r²SCAN", "starting_structure": "a calculated one from the Alexandria database"}, "values": {"plasma_frequency_eV": 1.93, "rms_fermi_velocity_1e5_m_per_s": 3.08, "resistivity_times_mean_free_path_1e-16_ohm_m2": 44.5, "lowest_plasma_frequency_eV": 1.81, "highest_plasma_frequency_eV": 1.98, "resistivity_times_mean_free_path_along_best_axis_1e-16_ohm_m2": 42.6, "resistivity_times_mean_free_path_along_worst_axis_1e-16_ohm_m2": 48.9}, "ground_state": {"method": "r²SCAN", "program": "dft", "energy_above_hull_meV_per_atom": 0, "magnetic_order": "none"}, "notes_on_the_results": {"notes": ["The plasma frequency is 1.98 eV in the ab plane and 1.81 along c, with a root mean square of 1.93. On their own k-mesh, these sums have 0.24 states per eV and atom at the Fermi level.", "The resistivity times λ is 42.6 × 10⁻¹⁶ Ω m² in the ab plane and 48.9 along c, with a harmonic mean of 44.5."]}, "run_times": {"this_property": ["r²SCAN single point with band energies, 2 runs (8 atoms, 384 k-points): 19 s (bands at 65 k-points) and 29 s (bands at 160 k-points) on 4 vCPUs (AMD EPYC).", "r²SCAN single point with band energies, 3 runs (8 atoms, 384 k-points): from 10 s (bands at 369 k-points) to 14 s (bands at 320 k-points) on 16 vCPUs (AMD EPYC), summing to 36 s.", "BoltzTraP2, band interpolation and Boltzmann transport, 3 runs (8 atoms, 7 bands): from 4 s (65 irreducible k-points) to 4 s (369 irreducible k-points) on 4 vCPUs (AMD EPYC), summing to 12 s.", "Together these used 14 vCPU-minutes."]}}